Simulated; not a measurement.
{"formula": "Zr2Au3", "space_group": "P4/nmm", "property": "magnetic ground state among collinear orders", "method": {"name": "r²SCAN", "program": "dft", "known_error": "On metals with no moment on V to Ni or in an f shell in our tests, it told rightly whether a magnet has a net moment or is an antiferromagnet in 4 of 7, gave moments to 7 of 18 that have no magnetic order, and made weak magnets' moments several times too large. Its competing phases and elements may have used any of our builds. Put on one zero, their energies agreed within 0.13 meV per atom in nine of ten, but about one magnetic run in fifty ended in another state."}, "notes": ["The moments are spins alone, and a site's is that within a sphere whose radius is about 0.4 of its atom's shortest bond.", "A label such as Zr2 counts that element's sites, in the structure's order.", "The values with spin–orbit coupling rest on a further run, with no atom moved and the spins started along c. All the others leave it out.", "The polarisation is averaged over about 0.1 eV."], "caution": "Some of these results are doubtful; see the notes after them.", "values": {"magnetic_order": "ferromagnetic", "kind_of_order_is_decided_in_this_method": false, "net_moment_μB_per_formula_unit": 0.25, "magnetisation_T": 0.03, "site_moments_μB": {"Zr2": 0.14}, "spin_polarisation_at_fermi_level_percent": 19, "with_spin_orbit": {"net_spin_moment_μB_per_formula_unit": 0.12}, "without_it_on_the_same_k_points": {"net_spin_moment_μB_per_formula_unit": 0.22}, "list_of_orders": [{"order": "parallel spins", "energy_meV_per_magnetic_atom": -4.0}, {"order": "no moments", "energy_meV_per_magnetic_atom": 0}]}, "structure": {"origin_choice": 2, "cell": {"a": 3.56, "c": 15.168}, "sites": [["Zr", "2c", 0.25, 0.25, 0.0629], ["Zr", "2c", 0.25, 0.25, 0.6464], ["Au", "2c", 0.25, 0.25, 0.258], ["Au", "2c", 0.25, 0.25, 0.4526], ["Au", "2c", 0.25, 0.25, 0.8432]], "relaxed_in": "r²SCAN", "starting_structure": "a calculated one, made by putting other elements into a structure from the Materials Project or the Crystallography Open Database and relaxing it with the learned potential PET-OMat"}, "ground_state": {"method": "r²SCAN", "program": "dft", "energy_above_hull_meV_per_atom": 20}, "notes_on_the_results": {"notes": ["By their coarse meshes of k-points, the list's energies can be several meV off.", "The magnetic order is undecided, since the lowest states are too close to rank with confidence. The values are for one of them. DFT often gives a metal weak moments that the real one lacks, so this one's may not be real.", "No state is clearly lower than this one, of those found from seven collinear starts. The list's distances and energies, per magnetic atom, are from rougher runs with fewer k-points, on the structure relaxed from parallel spins. With the two compared states relaxed and with the full k-points, the best other state lies 2.5 meV per magnetic atom higher. One rougher run, whose opposed spins are slight within the atomic spheres, ended 2.7 meV per magnetic atom above parallel spins, and isn't counted among the other states. The atoms that count as magnetic here are half of the Zr."]}}